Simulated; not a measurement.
{"formula": "InAl3As4", "space_group": "P-43m", "property": "a dopant's or impurity's charge states, levels and formation energy", "of": {"defect": "Sn on As's site"}, "series": ["Guests on As's site in InAl3As4 (P-43m)", "Sn on As's site in different crystals"], "results": {"r²SCAN": {"method": {"name": "r²SCAN supercell at one k-point, searched from several starting structures in PBEsol, corrected for its size, and set against HSE06's band edges, with the energies of the states that are stable or nearly so from a larger supercell of 96 atoms", "program": "VASP 6.6.1 for the supercells and the alignment of the band edges, and our DFT code for the host's permittivities, gap in HSE06 and competing phases, with our own scripts for the search, the relaxations and the size correction", "known_error": "As it's run here, 23 levels of single acceptors were 0.20 eV from measured ones on average, or 48% of their mean depth, and mostly too deep. It gave no value for 1 more, which may be the harder ones. The tests of the method as it's run here weren't blind: the calculation, and our rules for which values count, were refined after results on those cases had been seen, though nothing was fitted to them. With earlier builds and no larger supercell, a blind test missed our pass mark on 15 acceptors, whose depths were 0.20 eV from measured ones on average (75% of the mean depth), and mostly too large. Localised holes have come out as much as 0.8 eV too deep, which for Zn in Ga₂O₃ was 108% of the measured depth. Formation energies were checked only for 8 interstitial 3d metals in Si, and were 0.43 eV (16%) from measured ones on average, and mostly too low.", "formation_energies": "They are VASP's, all shifted by under 0.01 eV, which is our DFT code's difference from it on single points at a charge of −1, each with its own elements. That is because VASP's PAW files here are lighter."}, "values": {"host_band_gap_in_HSE06_eV": 2.15, "stable_charges": [1, 0, -1], "transition_levels": [{"charges": "+1/0", "above_valence_band_eV": null, "below_conduction_band_eV": null}, {"charges": "0/-1", "rests_on": "the carrier's orbital in the distorted cell without it, which avoids self-interaction", "above_valence_band_eV": 0.77, "below_conduction_band_eV": 1.38, "kind": "hole localised at the defect"}], "formation_energy_with_fermi_level_at_valence_band_top_eV": {"+3": 1.92, "+2": 1.56, "+1": 1.49, "0": 1.75, "-1": 2.52}, "formation_energy_with_fermi_level_in_mid_gap_eV": 1.44, "growth_for_these_energies": {"favours_the_defect": "most", "chemical_potentials_from_elements_at_0_K_eV": {"Sn": 0.0, "As": -0.78}, "in_equilibrium_with": ["the phases into which the crystal would decompose, in its place", "elemental In", "elemental Sn", "solid InAs from the Materials Project"]}, "unpaired_electrons": {"+1": null, "0": 1, "-1": 0}}, "bader_charges": {"method": "Bader's partition of r²SCAN's density in our DFT code, on VASP's structures and spins, in units of e. They are usually much smaller than formal charges.", "by_the_cell's_charge": {"+1": {"guest": -1.26, "atom_that_it_replaces": -1.78, "nearest_neighbours": [{"element": "In", "count": 1, "mean_charge": 0.74, "in_the_perfect_crystal": 0.83}, {"element": "Al", "count": 3, "mean_charge": 2.0, "in_the_perfect_crystal": 2.09}]}, "−1": {"guest": -1.63, "atom_that_it_replaces": -1.78, "nearest_neighbours": [{"element": "In", "count": 1, "mean_charge": 0.6, "in_the_perfect_crystal": 0.83}, {"element": "Al", "count": 3, "mean_charge": 1.98, "in_the_perfect_crystal": 2.09}]}}}, "second_code": {"method": "Our DFT code repeated the stable states in r²SCAN as single points on VASP's structures and spins, with its own PAW files and its own energies of the elements. It then searched each for a lower electronic state, with the spin free and the atoms held. The structures, the band edges, any change in a larger supercell and any hydrogen-like estimate are taken from the first calculation, so those aren't checked. For a localised carrier only the closed shell at its structure was repeated, since its energy is taken from that.", "levels_above_valence_band": {"(0/−1)": {"VASP_eV": 0.77, "dft_eV": 0.76, "difference_as_percent_of_the_gap": -0.2}}, "formation_energy_from_the_elements_in_mid_gap": {"VASP_eV": 2.21, "dft_eV": 2.22, "difference_as_percent": 0.2}, "search_by_charge": {"+1": "It found no state more than 0.05 eV lower.", "−1": "It found no state more than 0.05 eV lower."}}}, "HSE06": {"method": {"name": "HSE06 supercell at one k-point, with the atoms relaxed from where r²SCAN left them after a search in PBEsol, and corrected for its size, with r²SCAN's changes of energy in a larger supercell of 96 atoms", "program": "Our DFT code, after the semilocal runs in VASP 6.6.1, with our own scripts for the search, the relaxations and the size correction", "known_error": "As it's run here, 22 levels of single acceptors were 0.12 eV from measured ones on average, or 29% of their mean depth. It gave no value for 2 more, which may be the harder ones. The tests of the method as it's run here weren't blind: the calculation, and our rules for which values count, were refined after results on those cases had been seen, though nothing was fitted to them. It usually binds a localised hole less deeply than the study in r²SCAN does."}, "values": {"host_band_gap_eV": 2.15, "stable_charges": [1, 0, -1], "transition_levels": [{"charges": "+1/0", "above_valence_band_eV": 0.27, "below_conduction_band_eV": 1.88}, {"charges": "0/-1", "above_valence_band_eV": 0.71, "below_conduction_band_eV": 1.44}], "capture_of_a_carrier": {"charge_before": 0, "captures": "electron", "zero_phonon_line_eV": 1.44, "relaxation_energy_eV": 0.29, "mean_phonon_energy_meV": 25, "huang_rhys_factor": 11.5, "classical_barrier_to_nonradiative_capture_eV": 1.13, "emission_peak_if_radiative_eV": 1.15, "emission_width_at_300_K_eV": 0.3}}}, "DD-RSH-CAM": {"method": {"name": "DD-RSH-CAM supercell at one k-point, with the atoms relaxed from where r²SCAN left them after a search in PBEsol, and corrected for its size, with r²SCAN's changes of energy in a larger supercell of 96 atoms", "program": "Our DFT code, after the semilocal runs in VASP 6.6.1, with our own scripts for the search, the relaxations and the size correction", "known_error": "As it's run here, 20 levels of single acceptors were 0.53 eV from measured ones on average, or 122% of their mean depth, and mostly too deep. We count that as a miss. It gave no value for 4 more, which may be the harder ones. The tests of the method as it's run here weren't blind: the calculation, and our rules for which values count, were refined after results on those cases had been seen, though nothing was fitted to them. Localised holes have come out over 1 eV too deep, which for Li in MgO is over 150% of the measured depth."}, "values": {"host_band_gap_eV": 2.26, "stable_charges": [1, 0, -1], "transition_levels": [{"charges": "+1/0", "above_valence_band_eV": 0.36, "below_conduction_band_eV": 1.9}, {"charges": "0/-1", "above_valence_band_eV": 0.8, "below_conduction_band_eV": 1.46}], "capture_of_a_carrier": {"charge_before": 0, "captures": "electron", "zero_phonon_line_eV": 1.46, "relaxation_energy_eV": 0.28, "mean_phonon_energy_meV": 26, "huang_rhys_factor": 11.0, "classical_barrier_to_nonradiative_capture_eV": 1.23, "emission_peak_if_radiative_eV": 1.18, "emission_width_at_300_K_eV": 0.3}}}}, "agreement": "The functionals r²SCAN, HSE06 and DD-RSH-CAM agree that this defect can turn positive (a donor level) or negative (an acceptor level), and that it is stable at a charge of +1, 0 and −1. A level counts here however deep it is, and needn't dope the crystal. Of the levels that can be compared, (0/−1) differs most: r²SCAN, HSE06 and DD-RSH-CAM put it 36%, 33% and 35% of the way up their gaps, and differ by 3% of the gap. Levels that aren't settled in r²SCAN are left out of this comparison, and may differ more. These results aren't independent: the hybrids start from r²SCAN's structures and spins, or from each other's, and try no other charge, and r²SCAN takes HSE06's band edges.", "formation_energy_from_the_elements_in_mid_gap": {"about": "The guest comes from its element at 0 K, and any atom that it replaces returns to its own, so no compound limits their chemical potentials. The Fermi level is in the middle of HSE06's gap, and each method has its own lowest charge there. The elements have r²SCAN's structures and magnetic orders in each method, but for weak moments and moves worth under 0.05 eV, and any change that r²SCAN found in a larger supercell is added in each. Unless it's noted otherwise, the r²SCAN and rev-vdW-DF2 values are VASP's, shifted by our DFT code's difference from it on single points in r²SCAN. The HSE06 value comes from the same code and supercells as its levels, with no dispersion forces. The rev-vdW-DF2 value comes from single points in VASP on r²SCAN's structures and spins, at each charge within 0.5 eV of the lowest in r²SCAN. HSE06's and rev-vdW-DF2's formation energies haven't been checked against measurements.", "r²SCAN": {"program": "VASP, shifted towards our DFT code", "charge": -1, "energy_eV": 2.22}, "HSE06": {"program": "our DFT code", "charge": -1, "energy_eV": 2.19, "by_charge_with_fermi_level_at_valence_band_top_eV": {"+1": 2.28, "0": 2.55, "−1": 3.26}}, "rev-vdW-DF2": {"program": "VASP, shifted towards our DFT code", "charge": -1, "energy_eV": 1.99}, "agreement": {"on_the_sign": "they agree", "spread_eV": 0.23, "spread_as_percent_of_the_mean_size": 11}}, "explaining_quantities": {"about": "These are for the first supercell, and the charges that came out stable, except those whose energy is only an estimate. Each functional relaxes from the last one's structure, and stops once it's predicted to gain under 8 meV more (16 in r²SCAN, after its first step), so distances may be a few hundredths of an Å off its own minimum, or still the last one's. One k-point can split bonds that should be equal, by as much as 6% for a soft centre in a narrow gap, and so a splitting of that size doesn't show a real distortion. A guest's move off its site may be false too. Orbitals are Kohn–Sham ones at the supercell's one k-point, which misses the band edges, and count from that functional's own valence-band top with no correction for the cell's charge, so they aren't transition levels. The nearest atoms needn't all be bonded.", "host_band_edges_on_r²SCAN's_structure_with_the_mean_potentials_aligned": {"r²SCAN": {"valence_band_top_eV": 0.0, "conduction_band_bottom_eV": 1.87}, "HSE06": {"valence_band_top_eV": -0.21, "conduction_band_bottom_eV": 1.94}}, "host_static_permittivity_in_r²SCAN_principal_values": [11.2, 11.2, 11.2], "r²SCAN": {"moments_and_shares": "within VASP's atomic spheres", "nearest_atoms_of_the_replaced_atom_Å": {"Al": [2.47, 2.47, 2.47], "In": [2.61]}, "by_charge": {"+1": {"is_settled": false, "no_atom_moved_in_this_functional": true, "nearest_atoms_Å": {"Al": [2.61, 2.62, 2.63], "In": [3.11]}, "guest_off_its_site_Å": 0.19, "largest_move_of_a_host_atom_Å": 0.32, "the_cell's_moment_μB": 0, "highest_filled_orbital": {"eV": -0.1, "percent_on_the_guest": 30}, "lowest_empty_orbital": {"eV": 0.41, "percent_on_the_guest": 34}}, "0": {"nearest_atoms_Å": {"Al": [2.6, 2.6, 2.61], "In": [2.84]}, "guest_off_its_site_Å": 0.07, "largest_move_of_a_host_atom_Å": 0.17, "percent_of_the_trapped_carrier_on_the_guest": 33}, "-1": {"no_atom_moved_in_this_functional": true, "nearest_atoms_Å": {"Al": [2.58, 2.58, 2.58], "In": [2.67]}, "guest_off_its_site_Å": 0.03, "largest_move_of_a_host_atom_Å": 0.12, "the_cell's_moment_μB": 0, "highest_filled_orbital": {"eV": 0.29, "percent_on_the_guest": 31}, "lowest_empty_orbital": {"eV": 2.29, "percent_on_the_guest": 1}}}}, "HSE06": {"moments_and_shares": "Hirshfeld's and Voronoi's, in our DFT code", "nearest_atoms_of_the_replaced_atom_Å": {"Al": [2.47, 2.47, 2.47], "In": [2.6]}, "by_charge": {"+1": {"nearest_atoms_Å": {"Al": [2.62, 2.62, 2.63], "In": [3.23]}, "guest_off_its_site_Å": 0.25, "largest_move_of_a_host_atom_Å": 0.39, "the_cell's_moment_μB": 0, "highest_filled_orbital": {"eV": -0.12, "percent_on_the_guest": 21}, "lowest_empty_orbital": {"eV": 0.85, "percent_on_the_guest": 30}}, "0": {"nearest_atoms_Å": {"Al": [2.6, 2.6, 2.61], "In": [2.88]}, "guest_off_its_site_Å": 0.1, "largest_move_of_a_host_atom_Å": 0.18, "the_cell's_moment_μB": 1, "moment_on_the_guest_μB": 0.32, "highest_filled_orbital": {"eV": 0.04, "percent_on_the_guest": 24}, "lowest_empty_orbital": {"eV": 0.93, "percent_on_the_guest": 28}}, "-1": {"nearest_atoms_Å": {"Al": [2.57, 2.57, 2.57], "In": [2.69]}, "guest_off_its_site_Å": 0.05, "largest_move_of_a_host_atom_Å": 0.11, "the_cell's_moment_μB": 0, "highest_filled_orbital": {"eV": 0.29, "percent_on_the_guest": 24}, "lowest_empty_orbital": {"eV": 2.58, "percent_on_the_guest": 1}}}}, "DD-RSH-CAM": {"moments_and_shares": "Hirshfeld's and Voronoi's, in our DFT code", "nearest_atoms_of_the_replaced_atom_Å": {"Al": [2.47, 2.47, 2.47], "In": [2.61]}, "by_charge": {"+1": {"nearest_atoms_Å": {"Al": [2.62, 2.62, 2.64], "In": [3.21]}, "guest_off_its_site_Å": 0.24, "largest_move_of_a_host_atom_Å": 0.37, "the_cell's_moment_μB": 0, "highest_filled_orbital": {"eV": -0.1, "percent_on_the_guest": 22}, "lowest_empty_orbital": {"eV": 0.98, "percent_on_the_guest": 30}}, "0": {"nearest_atoms_Å": {"Al": [2.6, 2.6, 2.61], "In": [2.88]}, "guest_off_its_site_Å": 0.09, "largest_move_of_a_host_atom_Å": 0.18, "the_cell's_moment_μB": 1, "moment_on_the_guest_μB": 0.32, "highest_filled_orbital": {"eV": 0.07, "percent_on_the_guest": 24}, "lowest_empty_orbital": {"eV": 1.07, "percent_on_the_guest": 28}}, "-1": {"no_atom_moved_in_this_functional": true, "nearest_atoms_Å": {"Al": [2.58, 2.58, 2.58], "In": [2.67]}, "guest_off_its_site_Å": 0.03, "largest_move_of_a_host_atom_Å": 0.12, "the_cell's_moment_μB": 0, "highest_filled_orbital": {"eV": 0.29, "percent_on_the_guest": 24}, "lowest_empty_orbital": {"eV": 2.67, "percent_on_the_guest": 1}}}}}, "structure": {"host": {"relaxed_in": "r²SCAN", "relaxed_by": "our DFT code", "cell": {"a": 5.781}, "sites": [["In", "1a", 0, 0, 0], ["Al", "3c", 0, 0.5, 0.5], ["As", "4e", 0.2605, 0.2605, 0.2605]], "starting_structure": "an ordered model of a disordered alloy, made by putting other elements into a structure from the Materials Project or the Crystallography Open Database and relaxing it with the learned potential PET-OMat"}, "defect_in_r²SCAN": {"supercell_vectors_Å": [[-5.781, -5.781, 5.781], [-5.781, 5.781, 5.781], [-5.781, 0.0, -11.561]], "the_16_nearest_atoms_from_the_guest_by_charge_Å": {"+1, not settled": [["Al", 1.35, -1.8, 1.33], ["Al", 1.35, 1.36, -1.78], ["Al", -1.87, 1.33, 1.29], ["In", -1.86, -1.75, -1.78], ["As", -0.13, 2.62, 2.58], ["As", 2.65, -0.1, 2.63], ["As", 2.68, 2.69, -0.16], ["As", 2.71, -0.1, -3.18], ["As", -0.14, 2.72, -3.19], ["As", -0.09, -3.18, 2.73], ["As", 2.74, -3.17, -0.13], ["As", -3.2, -0.11, 2.72], ["As", -3.22, 2.76, -0.14], ["As", -0.05, -3.07, -3.09], ["As", -3.15, -3.12, -0.03], ["As", -3.16, -0.01, -3.15]], "0": [["Al", 1.4, 1.43, -1.66], ["Al", 1.4, -1.68, 1.41], ["Al", -1.71, 1.41, 1.39], ["In", -1.68, -1.62, -1.62], ["As", -0.07, 2.74, 2.72], ["As", 2.72, -0.04, 2.74], ["As", 2.74, 2.76, -0.06], ["As", 2.76, -0.04, -3.08], ["As", -0.07, 2.78, -3.1], ["As", 2.77, -3.1, -0.04], ["As", -3.12, -0.04, 2.77], ["As", -0.04, -3.11, 2.79], ["As", -3.13, 2.8, -0.05], ["As", -0.03, -3.05, -3.04], ["As", -3.09, -3.06, 0.0], ["As", -3.1, 0.0, -3.06]], "-1": [["Al", -1.6, 1.44, 1.42], ["Al", 1.42, -1.62, 1.43], ["Al", 1.42, 1.44, -1.6], ["In", -1.53, -1.54, -1.55], ["As", 2.77, -0.03, 2.78], ["As", 2.79, 2.8, -0.04], ["As", -0.04, 2.8, 2.79], ["As", -3.07, -0.01, 2.76], ["As", 2.78, -0.01, -3.06], ["As", 2.78, -3.08, -0.01], ["As", -3.08, 2.8, -0.01], ["As", -0.01, -3.09, 2.79], ["As", -0.01, 2.8, -3.09], ["As", -3.05, -3.05, -0.04], ["As", -3.05, -0.03, -3.06], ["As", -0.03, -3.06, -3.06]]}}}, "notes": {"on all the methods": ["Charges from +3 to −1 were calculated, in a supercell of 48 atoms whose images lie 10.0 Å apart. There, at one mean-value k-point, away from Γ, VASP relaxed 46 defect structures with PBEsol, and then, with r²SCAN, the best at each charge that the defect held. A relaxation stops, often at its first step in the second functional, once it is predicted to gain under 4 meV more in the first or 8 meV in the second (16 after its first step), and that gain is counted. One that runs out of steps may have up to 50 meV left. The size correction (after Kumagai and Oba) uses a static permittivity of 11.2. Of the structures in PBEsol, 16 began from random distortions, at charges of +2, +1, 0 and −1. Where PBEsol left other forms near the best there, the lowest few were relaxed in r²SCAN too. Last, six in PBEsol began from the best structure of a nearby charge. That stage found no clearly lower state that is counted.", "Only the nearest neighbours are listed, so longer bonds may be left out.", "Every value leaves out spin–orbit coupling, which in r²SCAN narrows the host's gap by 0.10 eV (5%).", "The host was relaxed with its symmetry kept. On a coarser k-mesh that both codes took, VASP's gap with the supercell's PAW files differs from our DFT code's in HSE06 by +0.001 eV (+0.0%), and in DD-RSH-CAM by +0.015 eV (+0.7%).", "DD-RSH-CAM's share of exact exchange comes from the electronic permittivity in r²SCAN, and wasn't made self-consistent. Fitted to the screening in the random-phase approximation on r²SCAN's bands, its inverse range is 1.19 Å⁻¹.", "The search can still miss a lower structure. In 91 settled defects of a random sample, twelve further random starting structures at each charge that they held lowered the least energy at some Fermi level by over 0.1 eV in 11, in r²SCAN's first supercell. The median of those falls was 0.4 eV (17% of the gap), and the largest 1.9 eV. Counting unstable charges too, 27 of 424 states fell by over 0.1 eV. This record's values include no such further random structures.", "To scale any error here, 0.1 eV is 4.6% of this crystal's gap in HSE06. The tests and other runs of ours that the methods' notes cite mostly used earlier builds of the programs."], "on r²SCAN": ["Aligned by the mean electrostatic potential, HSE06's valence-band top lies 0.21 eV below r²SCAN's, and its conduction-band bottom 0.07 eV above r²SCAN's, whose gap is 1.87 eV with the supercell's settings. Unless it is said below, a deep level stays put while those edges move, so its depth changes by that edge's shift.", "With r²SCAN, VASP also relaxed the states that are stable or nearly so in a larger supercell, of 96 atoms whose images lie 14.2 Å apart, and corrected them likewise. That changed their energies by −0.20 eV at +2, −0.03 eV at +1, 0.00 eV at 0, −0.02 eV at 0 with the hole trapped and 0.00 eV at −1. The results include those changes, while the structures and the relaxation that follows a capture are the first cell's. Any other charge takes the change of the nearest one that was repeated without a trapped carrier. Counting from the valence-band top, the first cell alone gave (+1/0) at 0.25 eV; (0/−1) at 0.74 eV.", "The level (+1/0) isn't settled, since if the localised hole comes out too deep, it comes out too near the valence band. The crossing (+1/−1) doesn't depend on that, and lies 0.51 eV above the valence-band top. At the level (0/−1) the hole is localised on and around one Sn (one with 3 Al and 1 In neighbours). Its energy is taken from the orbital that it empties, in the distorted cell with that orbital filled, since r²SCAN would spread it out, and moves with the valence-band top from r²SCAN to HSE06.", "At a charge of −1, it has 3 Al at 2.58 Å and 1 In at 2.67 Å, where As had 3 Al at 2.47 Å and 1 In at 2.61 Å. At a charge of +1, it has 3 Al at 2.62 Å and 1 In at 3.11 Å, where As had 3 Al at 2.47 Å and 1 In at 2.61 Å. At a charge of 0 the defect has the localised hole. 33% of its orbital is on one Sn, with 21% on one In and 6% on one As, up to 4.3 Å away. The Sn's 3 bonds to Al, of 2.58 Å, lengthen by 0.03 Å, and its bond to In, of 2.67 Å, lengthens by 0.17 Å.", "At a charge of +3 it or the atoms near it can rearrange, but the best such structure that was found misses being stable by 0.43 eV where it comes nearest: it has 3 Al at 2.69 to 2.97 Å and 2 As at 3.18 to 3.23 Å, where As had 3 Al at 2.47 Å and 1 In at 2.61 Å (of which 1 In is now 3.58 Å away), and lies 0.7 Å off the site.", "These energies put the crystal 11 meV per atom above its competing phases of other formulas, which is within the functional's error, so it is taken as level with them, which narrows the chemical potentials' range or fixes them.", "The following capture's numbers are only for information, and aren't settled, since the carrier is loosely trapped, and in an earlier test in GaN such a one's emission came out 0.8 eV too low, or 23% of its gap. At a charge of 0 the defect can capture an electron from the conduction-band bottom, which frees 1.38 eV. The atoms then move, by 2.3 amu^½ Å in mass-weighted distance, and give 0.24 eV to phonons, so the emission peaks at 1.14 eV. Of that relaxation, 0.04 eV is the correction for the cell's size, mostly for the ions' polarisation beyond it. The motion and its forces are only those within the cell. By the forces that set off that motion, the phonons' mean energy is 28 meV, and so the Huang–Rhys factor is 8.8. That makes the band 0.19 eV wide at half its height in the cold, and 0.28 eV at 300 K. The two states' parabolas cross 1.3 eV up, which is the classical barrier to capture without light. Any error in HSE06's gap passes into these energies.", "The spin isn't settled, since in the first supercell, with two unpaired electrons the charge of +1 lies only about 0.04 eV higher than with none.", "These numbers aren't settled, and are only for information. Counted from the valence-band top, the runs put the level (+1/0) at 0.26 eV.", "In GaN, two holes that spread as far over their neighbours as this one still came out about 0.2 eV too deep, or 6% of its gap, in the larger supercell. The charge 0 is stable by only 0.25 eV, which is within this method's error, so it may not be stable at all.", "The chemical potentials rest on energies at 0 K in r²SCAN, by our DFT code, of the elements, the host and any competing phases, each relaxed within its symmetry and searched for lower magnetic states in small cells. Those phases were picked from lists of known and predicted crystals by earlier calculations and learned potentials' estimates, so one may have been missed. Unmeasured cells that seem to be only the host with a little of the guest weren't counted."], "on HSE06": ["Our DFT code then relaxed the perfect cell and eight of the defect's structures in HSE06, on the same lattice. The perfect cell's atoms moved by up to 0.01 Å, which gained 0.00 eV, and the defect's structures were given the same moves beforehand. The valence-band top and the gap of 2.15 eV are HSE06's by our DFT code for the crystal's own cell, whose atoms were relaxed likewise, but on a k-mesh and with its symmetry kept. That hardly changed the gap.", "At each structure's end our DFT code searched for a lower electronic state, with the net spin free. The atoms were held in that search, so it can miss a state that is lower only once they have moved. For the states that count it found none more than 0.03 eV lower.", "With r²SCAN, VASP also relaxed the states that are stable or nearly so in a larger supercell, of 96 atoms whose images lie 14.2 Å apart, and corrected them likewise. That changed their energies by −0.20 eV at +2, −0.03 eV at +1, −0.02 eV at 0 and 0.00 eV at −1. HSE06 wasn't run in that cell, and its energies at those charges are given the same changes. Any other charge takes the change of the nearest one that was repeated without a trapped carrier. Where its own hole is spread and not trapped, that state takes the change of the one without it.", "As the Fermi level rises through the gap, the defect's charge goes from +1 to 0, then −1. (+1/0) lies 0.27 eV above the valence-band top and 1.88 eV below the conduction-band bottom. (0/−1) lies 0.71 eV above the valence-band top and 1.44 eV below the conduction-band bottom.", "Counting from the valence-band top, the study from r²SCAN's energies, in the same gap, has (+1/0) unsettled at 0.26 eV; (0/−1) at 0.77 eV. That study's energy at a charge of 0 isn't plain r²SCAN's, whose self-interaction tends to spread a carrier. The trapped hole's energy is taken from its orbital, as calculated in the same structure without that carrier.", "At a charge of −1, it has 3 Al at 2.57 Å and 1 In at 2.69 Å, where As had 3 Al at 2.47 Å and 1 In at 2.60 Å. At a charge of 0, with one unpaired electron and 52% of the atoms' spin on one Sn and one In, it has 3 Al at 2.60 Å and 1 In at 2.88 Å, where As had 3 Al at 2.47 Å and 1 In at 2.60 Å. At a charge of +1, it has 3 Al at 2.62 Å and 1 In at 3.23 Å, where As had 3 Al at 2.47 Å and 1 In at 2.60 Å.", "At a charge of +3 it can rearrange, but the best such structure that was found misses being stable by 0.42 eV where it comes nearest: it has 3 Al at 2.70 to 3.03 Å and 2 As at 3.08 to 3.15 Å, where As had 3 Al at 2.47 Å and 1 In at 2.60 Å (of which 1 In is now 3.77 Å away), and lies 0.8 Å off the site, and one Al atom has moved 0.7 Å away from the defect's site.", "The defect's own relaxation in HSE06 gained 0.04 eV at +3, 0.01 eV at +2, 0.02 eV at +1, 0.01 eV at 0 and 0.00 eV at −1. With self-interaction taken out, the study in r²SCAN traps a hole 0.77 eV from the valence-band top, at a charge of 0. Methods can differ by half an eV or more on such a carrier, even on one structure.", "At a charge of 0 the defect can capture an electron from the conduction-band bottom, which frees 1.44 eV. The atoms then move, by 2.3 amu^½ Å in mass-weighted distance, and give 0.29 eV to phonons, so the emission peaks at 1.15 eV. Of that relaxation, 0.04 eV is the correction for the cell's size, mostly for the ions' polarisation beyond it. The motion and its forces are only those within the cell. By the forces that set off that motion, the phonons' mean energy is 25 meV, and so the Huang–Rhys factor is 12. That makes the band 0.20 eV wide at half its height in the cold, and 0.30 eV at 300 K. The two states' parabolas cross 1.1 eV up, which is the classical barrier to capture without light. Any error in HSE06's gap passes into these energies. Stiff modes rule the phonons' mean energy, so the Huang–Rhys factor is a lower bound. This hybrid's light, as it's calculated here, wasn't checked against measurement."], "on DD-RSH-CAM": ["Our DFT code then relaxed the perfect cell and eight of the defect's structures in DD-RSH-CAM, on the same lattice. The perfect cell's atoms hardly moved. The valence-band top and the gap of 2.26 eV are DD-RSH-CAM's by our DFT code for the crystal's own cell, whose atoms were relaxed likewise, but on a k-mesh and with its symmetry kept. That hardly changed the gap. DD-RSH-CAM's share of exact exchange falls from 100% at short range to 11% at long range, which is the inverse of the crystal's electronic permittivity, and is half way between at 0.4 Å.", "At each structure's end our DFT code searched for a lower electronic state, with the net spin free. The atoms were held in that search, so it can miss a state that is lower only once they have moved. For the states that count it found none more than 0.03 eV lower.", "With r²SCAN, VASP also relaxed the states that are stable or nearly so in a larger supercell, of 96 atoms whose images lie 14.2 Å apart, and corrected them likewise. That changed their energies by −0.20 eV at +2, −0.03 eV at +1, −0.02 eV at 0 and 0.00 eV at −1. DD-RSH-CAM wasn't run in that cell, and its energies at those charges are given the same changes. Any other charge takes the change of the nearest one that was repeated without a trapped carrier. Where its own hole is spread and not trapped, that state takes the change of the one without it.", "As the Fermi level rises through the gap, the defect's charge goes from +1 to 0, then −1. (+1/0) lies 0.36 eV above the valence-band top and 1.90 eV below the conduction-band bottom. (0/−1) lies 0.80 eV above the valence-band top and 1.46 eV below the conduction-band bottom.", "Counting from the valence-band top, the study from r²SCAN's energies, in HSE06's gap of 2.2 eV, has (+1/0) unsettled at 0.26 eV; (0/−1) at 0.77 eV. That puts (0/−1) 1.38 eV below HSE06's conduction-band bottom. That study's energy at a charge of 0 isn't plain r²SCAN's, whose self-interaction tends to spread a carrier. The trapped hole's energy is taken from its orbital, as calculated in the same structure without that carrier.", "At a charge of −1, it has 3 Al at 2.58 Å and 1 In at 2.67 Å, where As had 3 Al at 2.47 Å and 1 In at 2.61 Å. At a charge of 0, with one unpaired electron and 52% of the atoms' spin on one Sn and one In, it has 3 Al at 2.61 Å and 1 In at 2.88 Å, where As had 3 Al at 2.47 Å and 1 In at 2.61 Å. At a charge of +1, it has 3 Al at 2.63 Å and 1 In at 3.21 Å, where As had 3 Al at 2.47 Å and 1 In at 2.61 Å.", "At a charge of +3 it can rearrange, but the best such structure that was found misses being stable by 0.26 eV where it comes nearest: it has 3 Al at 2.70 to 3.00 Å and 2 As at 3.13 to 3.19 Å, where As had 3 Al at 2.47 Å and 1 In at 2.61 Å (of which 1 In is now 3.65 Å away), and lies 0.7 Å off the site.", "The defect's own relaxation in DD-RSH-CAM gained 0.02 eV at +3, 0.01 eV at +2, 0.02 eV at +1, 0.00 eV at 0 and 0.00 eV at −1. With self-interaction taken out, the study in r²SCAN traps a hole 0.77 eV from the valence-band top, at a charge of 0. Methods can differ by half an eV or more on such a carrier, even on one structure.", "At a charge of 0 the defect can capture an electron from the conduction-band bottom, which frees 1.46 eV. The atoms then move, by 2.5 amu^½ Å in mass-weighted distance, and give 0.28 eV to phonons, so the emission peaks at 1.18 eV. Of that relaxation, 0.04 eV is the correction for the cell's size, mostly for the ions' polarisation beyond it. The motion and its forces are only those within the cell. By the forces that set off that motion, the phonons' mean energy is 26 meV, and so the Huang–Rhys factor is 11. That makes the band 0.20 eV wide at half its height in the cold, and 0.30 eV at 300 K. The two states' parabolas cross 1.2 eV up, which is the classical barrier to capture without light. Any error in DD-RSH-CAM's gap passes into these energies. Stiff modes rule the phonons' mean energy, so the Huang–Rhys factor is a lower bound. This hybrid's light, as it's calculated here, wasn't checked against measurement."]}, "run_times": ["HSE06 single point, with a search for lower states, in our DFT code, 2 runs (48 atoms): 72 to 124 s each on 8 vCPUs (AMD EPYC, Intel Xeon).", "HSE06 relaxation, with a search for lower states, in our DFT code, 9 runs (48 atoms): 80 to 615 s each on 8 vCPUs (AMD EPYC, Intel Xeon).", "HSE06 band edges of the host in our DFT code, 2 runs (8 atoms): 7 to 12 s each on 16 vCPUs (AMD EPYC).", "HSE06 relaxation of the host's own cell in our DFT code (8 atoms): 13 s on 8 vCPUs (AMD EPYC).", "DD-RSH-CAM single point, with a search for lower states, in our DFT code, 2 runs (48 atoms): 56 to 121 s each on 8 vCPUs (AMD EPYC).", "DD-RSH-CAM relaxation, with a search for lower states, in our DFT code, 9 runs (48 atoms): 56 to 955 s each on 8 vCPUs (AMD EPYC, Intel Xeon).", "DD-RSH-CAM band edges of the host in our DFT code, 2 runs (8 atoms): 8 to 15 s each on 16 vCPUs (AMD EPYC).", "DD-RSH-CAM relaxation of the host's own cell in our DFT code (8 atoms): 19 s on 8 vCPUs (AMD EPYC).", "HSE06 single point of a reference in our DFT code, 2 runs (2 atoms): 12 to 28 s each on 8 vCPUs (AMD EPYC).", "r²SCAN single point, with a search for lower states, in our DFT code, 4 runs (48 atoms): 37 to 118 s each on 8 vCPUs (AMD EPYC, Intel Xeon).", "r²SCAN single point of a reference in our DFT code, 2 runs (2 atoms): 3 to 5 s each on 8 vCPUs (AMD EPYC)."]}